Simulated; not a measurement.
{"formula": "Sr5Nb4O15", "space_group": "P-3c1", "property": "the electronic and static permittivities, Born charges and optical vibrations at Γ", "method": {"name": "the dielectric response, starting from the crystal as relaxed in HSEsol", "program": "our DFT code", "run_in": "HSEsol", "by_quantity": ["birefringence: HSEsol, of the electrons alone, at long wavelengths; in size", "refractive index: HSEsol, of the electrons alone, at long wavelengths"], "in_general": "Perturbation theory gives the electronic permittivity and, except in most magnets, the Born charges. Where it can't take the ground state's functional, another stands in. Harmonic vibrations give the ions' part. Against measurements, r²SCAN's electronic permittivity was typically 5% off (HSE06's 2%), at worst 31% high or 66% low, and the top frequency 3%. Across 120 crystals, r²SCAN's static permittivity was typically 4% off below 20, and 21% above. Our DFT code gives the electrons' response and force constants. A repeat uses VASP. Our own scripts take slopes where runs give only forces or Berry phases, impose symmetry and sum rules, find the modes, and apply Gonze and Lee's formulas.", "caveats": ["Our DFT code calculated the response to a field and the vibrations at Γ by perturbation theory in HSEsol, for the relaxed crystal. The force constants come from a coarser k-mesh than usual, and are corrected by the change that r²SCAN shows between the two. The field's k-mesh was a little too coarse. So the response is corrected by two thirds of the change that r²SCAN shows from that mesh to a converged one, since HSE06's electronic permittivity changed by about that share in our tests.", "Those differ slightly, which adds to the error of any difference between the runs, and can by itself fail a check."]}, "values": {"electronic_permittivity": 4.27, "static_permittivity": 53.9, "refractive_index": 2.067, "birefringence": 0.124, "lowest_optical_vibration_at_Γ_in_cm⁻¹": 43, "highest_vibration_at_Γ_without_the_longitudinal_shift_in_cm⁻¹": 884, "highest_vibration_at_Γ_with_the_longitudinal_shift_in_cm⁻¹": 885}, "structure": {"cell": {"a": 5.61, "c": 22.732}, "sites": [["Sr", "2a", 0, 0, 0.25], ["Sr", "4d", "1/3", "2/3", 0.029], ["Sr", "4d", "1/3", "2/3", 0.3587], ["Nb", "4c", 0, 0, 0.091], ["Nb", "4d", "1/3", "2/3", 0.1973], ["O", "6f", 0.4568, 0, 0.25], ["O", "12g", 0.1012, 0.3323, 0.4441], ["O", "12g", 0.1193, 0.3314, 0.6542]], "relaxed_in": "HSEsol", "starting_structure": "a measured one from the Crystallography Open Database"}, "notes_on_the_results": {"notes": ["Our DFT code calculated the response to a field and the vibrations at Γ by perturbation theory in HSEsol, for the relaxed crystal. The force constants come from a coarser k-mesh than usual, and are corrected by the change that r²SCAN shows between the two. The field's k-mesh was a little too coarse. So the response is corrected by two thirds of the change that r²SCAN shows from that mesh to a converged one, since HSE06's electronic permittivity changed by about that share in our tests. Uncorrected, its mean is 4.25.", "Electronic permittivity ε∞, with the ions held: 4.44 in the plane of a and b and 3.94 along c, with a mean of 4.27. Well below the gap and above the vibrations, the mean gives a refractive index of 2.067, and the birefringence is 0.124, with the lower index for a field along c.", "Born charges in e, as means over directions, with their range over an element's sites: Sr +2.39 to +2.91, Nb +5.96 to +7.22, O −2.92 to −2.39.", "Static permittivity, with the ions free and the cell held: 70.4 in the plane of a and b and 20.9 along c, with a mean of 53.9. Of the 49.6 that the ions add to the mean, 19.4 comes from the vibration at 72 cm⁻¹ (kinetic energy 62% O, 27% Sr and 11% Nb), 8.61 from that at 139 cm⁻¹ (59% Sr and 40% O) and 5.81 from that at 228 cm⁻¹ (51% Nb and 41% O). The lowest vibration that adds 0.1 or more is at 54 cm⁻¹ (48% Sr, 28% O and 24% Nb), and adds 3.27. The polar vibrations' mean frequency, weighted by what each adds and taken over inverse squares, is 91 cm⁻¹.", "Optical vibrations at Γ, without the longitudinal shift, run from 43 to 884 cm⁻¹, and number 141. The lowest one's kinetic energy is 35% Nb, 33% Sr and 32% O, and the highest one's 99% O. With the field that a long polar wave brings, the highest frequency in any direction is 885 cm⁻¹."]}, "run_times": {"this_calculation": ["Our DFT code, HSEsol DFPT Γ-point phonons with their ground state (48 atoms, 9 k-points): 27 min on 32 vCPUs (AMD EPYC).", "Our DFT code, r²SCAN DFPT Γ-point phonons with their ground state, 2 runs (48 atoms): 2.1 min (9 k-points) and 2.2 min (16 k-points) on 16 vCPUs.", "Our DFT code, HSEsol single point (48 atoms, 9 k-points): 2.7 min on 16 vCPUs (Intel Xeon).", "Our DFT code, HSEsol DFPT permittivity and Born charges with their ground state (48 atoms, 9 k-points): 15 min on 32 vCPUs (Intel Xeon).", "Our DFT code, r²SCAN DFPT permittivity and Born charges with their ground state (48 atoms, 9 k-points): 4.3 min on 16 vCPUs (AMD EPYC).", "Our DFT code, r²SCAN DFPT permittivity and Born charges with their ground state (48 atoms, 16 k-points, further k-points of its own for the field's response): 1.8 min on 16 vCPUs (Intel Xeon).", "Together these used 26 vCPU-hours."]}}